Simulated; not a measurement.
{"film": "hydrogenated amorphous silicon carbonitride (SiCN:H) with 39% H", "guest": "Nb", "method": "Plane-wave PAW DFT in our DFT code, at Γ, in fixed periodic cells with one added atom of the guest. Many starts were proposed by a learned potential, and r²SCAN found every structure here, with a cutoff of 330 eV, coarse grids and a held total spin. Energies are single points at those structures, with a free spin and the program's search for lower electronic states, in r²SCAN, r²SCAN+rVV10 and PBEsol at 570 eV, and in HSE06 and DD-PBE0 at 510 eV. (The cutoffs are smooth, and the program's warnings quote their upper ends, 10% higher.) Another method may prefer another site, spin or path than r²SCAN's. DD-PBE0 is PBE0 with 1/ε∞ of exact exchange, here 0.3. A full shell with a wide gap was tested for a magnetic state only in r²SCAN. There is no spin–orbit coupling, and no thermal or zero-point term. A cell's highest filled and lowest empty Kohn–Sham levels are given where they lie at the guest, shifted for its images, which can put them outside the gap.", "cells": "The film is modelled by 5 periodic cells, with no surface, which were chosen from 12 for a low energy and a wide gap. Each was built from chosen groups, with no dangling bond, by Wooten, Winer and Weaire's bond switching on our own rough springs, at a chosen 1.9 g/cm³, so its chemistry is assumed, and a deposited film has more defects. The learned potential PET-MAD-S 1.6 then relaxed each, with or without a brief anneal, and kept whichever of 50 or more local disturbances lowered it, and r²SCAN+rVV10 relaxed it to zero stress. This record uses 4 of them.", "check_against_measurements": "We found no measured energy of solution or charge level to check these against. Ten ions' bonds in silica, two silicate glasses and As₂Se₃ were a mean of 3.7% from those in X-ray absorption, and mostly too long, which missed our mark of 3%. The measured ions have compensating charges nearby, which these lack, and six are in a glass of another composition.", "known_errors": "Cells scatter by a median 0.14 eV, and in 10 trials another seed's first search moved the stablest energy by a mean of 0.15 eV (each about 6% of a typical one), and at worst by 0.65 eV. In cells four times as large, 9 energies at charge +1 moved by a mean of 0.02 eV (about 1%), 16 at +2 by 0.10 eV (2%), and 10 at higher charges by 0.25 eV (5%), and at worst by 0.53 eV. About a tenth of charged sites have a potential that is centred away from the guest, and can be further off. VASP's r²SCAN, at the same structures, differed from 21 energies of solution by a mean of 0.04 eV (1.5%). A search twice as hard found a site over 0.1 eV lower for 16 of 81 charges, and ended that much higher for 3. Real films have rarer and deeper sites, and other defects, than a few small cells do, and their density may differ.", "film_alone": {"atoms_in_a_cell": {"Si": 36, "N": 22, "C": 28, "H": 54}, "density_g_per_cm3": 1.89, "r²SCAN_permittivity_at_Γ_as_a_median_of_three_cells": {"static": 4.92, "optical": 3.31}, "gap_at_Γ_eV": {"r²SCAN": 4.04, "r²SCAN+rVV10": 3.95, "PBEsol": 3.52, "HSE06": 4.76, "DD-PBE0": 5.89}}, "definitions": "An energy of solution is that of moving one atom from its own crystal (bcc Nb, relaxed in each semilocal method on a dense mesh), or from the vacuum, to the lowest site found in a cell. Any electrons go to or from the middle of that method's gap. A real contact sets another Fermi level, and each eV higher adds the charge × 1 eV, so a negative energy needn't mean that the metal dissolves. A charge is the whole cell's, and needn't be the guest's oxidation state. Its images are corrected by Kumagai and Oba's scheme. Charges from 0 to +3 were tried. A learned potential relaxed over 100 starts in a cell, in its voids and its bonds, and at each charge r²SCAN relaxed the lowest few and some others. In cell 4 r²SCAN also started from low sites found there for Ba. The guest replaces no atom, so a slow reaction with the film could end lower. A charge has values only if r²SCAN leaves no loose electron, hole or spin in the film in at least half of the cells, though the film's own bonds may take up or give a pair of electrons. A level under 0 or over the gap lies in a band. Two of the film's atoms count as bonded up to 0.33 Å over their covalent radii's sum, unless both are Si, Ge, B or P and they share two or more N, O or C neighbours. A bond is listed as broken or made only if their distance also changes by over 0.5 Å, and a metal's contacts with metals, Si or Ge aren't listed.", "stablest_charge_at_mid-gap": {"r²SCAN": "0", "r²SCAN+rVV10": "0", "PBEsol": "0", "HSE06": "0", "DD-PBE0": "0"}, "its_mean_energy_of_solution_eV": {"from_its_crystal": {"r²SCAN+rVV10": 1.92, "PBEsol": 2.24}, "from_the_free_atom": {"r²SCAN": -4.42, "r²SCAN+rVV10": -4.84, "PBEsol": -5.46, "HSE06": -4.09, "DD-PBE0": -4.0}}, "references'_moments_μB": {"the_free_atom": 5.0}, "mean_charge_levels_over_the_valence_edge_eV": {"r²SCAN": {"+3/+2": -0.6, "+2/+1": 0.63, "+1/0": 1.4}, "r²SCAN+rVV10": {"+3/+2": -0.59, "+2/+1": 0.63, "+1/0": 1.4}, "PBEsol": {"+3/+2": -0.71, "+2/+1": 0.73, "+1/0": 1.17}, "HSE06": {"+3/+2": -0.01, "+2/+1": 1.2, "+1/0": 1.99}, "DD-PBE0": {"+3/+2": 0.6, "+2/+1": 1.78, "+1/0": 2.62}}, "methods_agree_on": {"the_stablest_charge": true, "the_sign_from_its_crystal": true, "the_sign_from_the_free_atom": true}, "by_charge": {"0": {"mean_from_its_crystal_eV": {"r²SCAN+rVV10": 1.92, "PBEsol": 2.24}, "mean_from_the_free_atom_eV": {"r²SCAN": -4.42, "r²SCAN+rVV10": -4.84, "PBEsol": -5.46, "HSE06": -4.09, "DD-PBE0": -4.0}, "r²SCAN_lowest_sites": {"cell 1": {"from_its_crystal_eV": 1.8, "film's_bonds_changed": {"broken": {"Si–C": 1, "N–H": 1}}, "neighbours_Å": "H 1.77, N 2.16, C 2.21, N 2.39, N 2.41, Si 2.55, N 2.65", "guest's_Bader_charge_e": 1.68, "cell's_moment_μB": 1.0, "guest's_Hirshfeld_moment_μB": 0.85, "highest_filled_level": {"over_the_film's_valence_edge_eV": 1.78, "share_on_the_guest": 0.62}, "lowest_empty_level": {"over_the_film's_valence_edge_eV": 3.67, "share_on_the_guest": 0.43}}, "cell 2": {"from_its_crystal_eV": 1.98, "film's_bonds_changed": {"broken": {"N–H": 1, "C–H": 1}}, "neighbours_Å": "H 1.77, H 1.78, N 2.02, H 2.08, C 2.20, N 2.39, N 2.91", "guest's_Bader_charge_e": 1.84, "cell's_moment_μB": 1.0, "guest's_Hirshfeld_moment_μB": 0.76, "highest_filled_level": {"over_the_film's_valence_edge_eV": 1.28, "share_on_the_guest": 0.55}, "lowest_empty_level": {"over_the_film's_valence_edge_eV": 2.69, "share_on_the_guest": 0.54}, "atoms_within_3.6_Å_of_the_guest_xyz": "H -1.02 0.98 -1.07; H 0.78 1.03 -1.23; N 0.84 1.06 1.50; H 1.55 -1.37 -0.24; C -1.97 0.02 0.98; N 0.10 -1.53 1.84; H 1.29 0.03 -2.35; Si 1.13 -2.47 0.80; Si 0.73 -0.12 2.77; N -1.46 -1.87 -1.68; Si -1.68 -1.68 1.80; Si -2.98 0.77 -0.34; Si -1.78 1.35 2.26; H 2.68 1.82 -0.75; H -0.24 3.42 -0.63"}, "cell 3": {"film's_bonds_changed": {"broken": {"Si–N": 1, "Si–C": 1, "N–H": 1}, "made": {"Si–H": 1}}, "neighbours_Å": "N 1.96, H 2.04, N 2.09, H 2.16, C 2.23, N 2.88", "guest's_Bader_charge_e": 1.83, "cell's_moment_μB": 1.0, "guest's_Hirshfeld_moment_μB": 0.79, "highest_filled_level": {"over_the_film's_valence_edge_eV": 1.47, "share_on_the_guest": 0.62}, "lowest_empty_level": {"over_the_film's_valence_edge_eV": 2.73, "share_on_the_guest": 0.42}}, "cell 4": {"film's_bonds_changed": {"broken": {"Si–C": 3, "N–H": 1}, "made": {"Si–N": 1, "Si–H": 1}}, "neighbours_Å": "C 2.04, C 2.18, C 2.32, Si 2.58", "guest's_Bader_charge_e": 1.6, "cell's_moment_μB": 1.0, "guest's_Hirshfeld_moment_μB": 0.79, "highest_filled_level": {"over_the_film's_valence_edge_eV": 0.98, "share_on_the_guest": 0.63}, "lowest_empty_level": {"over_the_film's_valence_edge_eV": 2.0, "share_on_the_guest": 0.59}, "atoms_within_3.6_Å_of_the_guest_xyz": "C 0.65 1.93 -0.07; C -2.10 -0.57 -0.07; C 1.95 -0.71 -1.05; H -1.95 -1.05 -1.06; Si 0.91 0.33 2.39; Si 2.16 1.18 -1.03; Si -0.69 2.65 -1.19; N -0.89 1.59 -2.55; H -1.87 2.53 0.91; Si -3.10 1.00 -0.51; C -2.21 2.59 -0.13; H 0.53 -0.80 3.30; H -0.24 -1.21 -3.22; H 0.35 1.52 3.13; Si 3.13 -1.68 0.09; H -1.88 1.42 -2.68"}}}, "+1": {"mean_from_its_crystal_eV": {"r²SCAN": 2.61, "r²SCAN+rVV10": 2.5, "PBEsol": 2.83}, "mean_from_the_free_atom_eV": {"r²SCAN": -3.81, "r²SCAN+rVV10": -4.26, "PBEsol": -4.87, "HSE06": -3.7, "DD-PBE0": -3.67}, "r²SCAN_lowest_sites": {"cell 1": {"from_its_crystal_eV": 2.32, "charge_correction_in_that_eV": 0.3, "film's_bonds_changed": {"broken": {"Si–C": 1, "N–H": 1}}, "neighbours_Å": "H 1.75, C 2.10, N 2.12, N 2.36, N 2.36, Si 2.57, N 2.60", "guest's_Bader_charge_e": 1.91, "cell's_moment_μB": 0, "highest_filled_level": {"over_the_film's_valence_edge_eV": -0.37, "share_on_the_guest": 0.27}, "lowest_empty_level": {"over_the_film's_valence_edge_eV": 1.37, "share_on_the_guest": 0.6}, "atoms_within_3.6_Å_of_the_guest_xyz": "H -1.03 1.41 0.15; C -0.06 -1.43 -1.53; N 1.98 0.62 0.45; N -2.22 -0.71 0.35; N 0.99 1.29 -1.72; Si -2.26 0.16 -1.21; N 1.02 -1.52 1.84; H 0.84 -2.07 -1.41; H 1.09 -2.24 1.11; Si 0.43 -0.02 -2.73; H -2.24 -1.72 0.20; H -0.82 0.19 2.74; H 0.42 2.09 -2.00; Si 2.43 -0.41 1.73; Si 2.42 1.76 -0.79; H -1.07 2.37 2.30; C -1.69 -0.34 3.11; Si -3.06 -0.28 1.83"}, "cell 2": {"from_its_crystal_eV": 2.69, "charge_correction_in_that_eV": 0.29, "film's_bonds_changed": {"broken": {"Si–C": 1, "C–H": 1}, "made": {"Si–N": 1}}, "neighbours_Å": "H 1.80, H 1.96, C 2.24, C 2.31, N 2.39", "guest's_Bader_charge_e": 1.59, "cell's_moment_μB": 2.0, "guest's_Hirshfeld_moment_μB": 1.57, "highest_filled_level": {"over_the_film's_valence_edge_eV": 0.75, "share_on_the_guest": 0.62}, "lowest_empty_level": {"over_the_film's_valence_edge_eV": 2.41, "share_on_the_guest": 0.47}}, "cell 3": {"from_its_crystal_eV": 3.09, "charge_correction_in_that_eV": 0.32, "film's_bonds_changed": {"broken": {"N–H": 1}}, "neighbours_Å": "H 1.77, H 1.94, N 2.04, N 2.24", "guest's_Bader_charge_e": 1.67, "cell's_moment_μB": 2.0, "guest's_Hirshfeld_moment_μB": 1.68, "highest_filled_level": {"over_the_film's_valence_edge_eV": 0.15, "share_on_the_guest": 0.67}, "lowest_empty_level": {"over_the_film's_valence_edge_eV": 1.92, "share_on_the_guest": 0.52}}, "cell 4": {"from_its_crystal_eV": 2.35, "charge_correction_in_that_eV": 0.35, "film's_bonds_changed": {"broken": {"Si–C": 2, "N–H": 1}, "made": {"Si–N": 1, "Si–H": 1}}, "neighbours_Å": "H 2.00, C 2.17, C 2.19, C 2.31, N 2.38, Si 2.69", "guest's_Bader_charge_e": 1.64, "cell's_moment_μB": 2.0, "guest's_Hirshfeld_moment_μB": 1.46, "highest_filled_level": {"over_the_film's_valence_edge_eV": 0.09, "share_on_the_guest": 0.5}, "lowest_empty_level": {"over_the_film's_valence_edge_eV": 1.54, "share_on_the_guest": 0.46}, "atoms_within_3.6_Å_of_the_guest_xyz": "H 0.31 -0.46 1.92; C -2.10 -0.53 0.10; C 0.84 1.95 0.56; C 2.07 -0.62 -0.83; N -0.55 1.39 -1.85; H -2.11 -0.99 -0.92; Si 1.10 0.90 2.18; Si 2.28 1.25 -0.70; H -1.55 1.19 -1.98; Si -0.52 2.69 -0.63; Si -3.04 1.10 -0.24; H -0.13 -1.24 -3.06; C -2.13 2.66 0.27; H 2.05 1.94 -1.98; H -1.92 2.59 1.34"}}}, "+2": {"mean_from_its_crystal_eV": {"r²SCAN": 4.0, "r²SCAN+rVV10": 3.85, "PBEsol": 3.87}, "mean_from_the_free_atom_eV": {"r²SCAN": -2.42, "r²SCAN+rVV10": -2.91, "PBEsol": -3.84, "HSE06": -2.53, "DD-PBE0": -2.51}, "r²SCAN_lowest_sites": {"cell 1": {"from_its_crystal_eV": 3.7, "charge_correction_in_that_eV": 1.18, "film's_bonds_changed": {"broken": {"Si–C": 1, "Si–H": 1, "N–H": 1}, "made": {"Si–H": 2}}, "neighbours_Å": "H 1.88, N 2.04, H 2.05, C 2.17, N 2.36, N 2.44, N 2.56", "guest's_Bader_charge_e": 1.98, "cell's_moment_μB": 1.0, "guest's_Hirshfeld_moment_μB": 0.85, "highest_filled_level": {"over_the_film's_valence_edge_eV": -0.85, "share_on_the_guest": 0.56}, "lowest_empty_level": {"over_the_film's_valence_edge_eV": 0.77, "share_on_the_guest": 0.53}, "atoms_within_3.6_Å_of_the_guest_xyz": "H -1.19 0.69 -1.27; N 1.94 0.49 0.38; H -1.09 1.42 0.99; C -0.12 -1.47 -1.60; N 0.98 1.16 -1.80; N -2.27 -0.85 0.26; N 0.95 -1.61 1.76; H 0.77 -2.11 -1.45; H 0.98 -2.32 1.02; H -0.87 -0.12 2.67; H -2.14 -1.85 0.14; Si 0.44 -0.17 -2.83; Si -2.57 -0.07 -1.29; H 0.46 1.97 -2.13; Si 2.39 -0.56 1.67; Si 2.40 1.64 -0.87; C -1.78 -0.58 3.06; H 1.19 3.37 0.35"}, "cell 2": {"charge_correction_in_that_eV": 1.19, "film's_bonds_changed": {"broken": {"Si–C": 1, "C–H": 1}, "made": {"Si–N": 1}}, "neighbours_Å": "H 1.77, H 1.99, C 2.17, C 2.24, N 2.29, N 2.66", "guest's_Bader_charge_e": 1.88, "cell's_moment_μB": 1.0, "guest's_Hirshfeld_moment_μB": 0.79, "highest_filled_level": {"over_the_film's_valence_edge_eV": -0.7, "share_on_the_guest": 0.53}, "lowest_empty_level": {"over_the_film's_valence_edge_eV": 0.56, "share_on_the_guest": 0.56}, "atoms_within_3.6_Å_of_the_guest_xyz": "H 1.12 -1.08 0.85; H 0.85 1.38 1.15; C -1.64 1.09 0.91; C 1.09 1.02 -1.67; N 0.00 -1.40 -1.81; N -2.16 -1.55 -0.02; Si -0.29 0.30 -2.68; Si -0.45 1.98 1.91; H -0.12 -1.88 2.07; H 1.02 2.11 -1.54; N -1.80 0.92 -2.18; Si -1.13 -2.56 -1.04; Si -2.45 1.60 -0.69; H 2.38 -2.05 -0.36; H 1.99 -0.71 2.44; C -0.96 -1.86 2.78; Si -2.46 -1.89 1.70"}, "cell 3": {"from_its_crystal_eV": 4.39, "charge_correction_in_that_eV": 1.12, "film's_bonds_changed": {"broken": {"Si–H": 2, "Si–N": 1, "N–H": 1}, "made": {"Si–H": 2, "Si–N": 2}}, "neighbours_Å": "H 1.76, H 1.97, N 1.99, N 2.01, H 2.02, N 2.50", "guest's_Bader_charge_e": 1.95, "cell's_moment_μB": 1.0, "guest's_Hirshfeld_moment_μB": 0.79, "highest_filled_level": {"over_the_film's_valence_edge_eV": -0.7, "share_on_the_guest": 0.58}, "lowest_empty_level": {"over_the_film's_valence_edge_eV": 1.07, "share_on_the_guest": 0.5}}, "cell 4": {"from_its_crystal_eV": 3.99, "charge_correction_in_that_eV": 1.24, "film's_bonds_changed": "none", "neighbours_Å": "H 1.85, H 2.02, H 2.13, N 2.29, N 2.33, N 2.35, C 2.57", "guest's_Bader_charge_e": 1.45, "cell's_moment_μB": 1.0, "guest's_Hirshfeld_moment_μB": 0.73, "highest_filled_level": {"over_the_film's_valence_edge_eV": -0.35, "share_on_the_guest": 0.46}, "lowest_empty_level": {"over_the_film's_valence_edge_eV": 1.01, "share_on_the_guest": 0.48}, "atoms_within_3.6_Å_of_the_guest_xyz": "H 0.57 1.72 0.37; H -1.49 1.32 -0.35; H 0.75 1.16 -1.62; N 1.36 -1.79 -0.43; N -1.91 -1.05 -0.80; N -0.98 -1.37 1.65; Si 0.79 1.27 2.03; C 1.82 -0.29 1.80; H 2.43 -0.25 0.89; C 1.59 0.58 -2.10; H 2.23 -1.67 0.09; Si -2.77 0.42 -0.07; Si 0.68 -1.78 2.24; Si 1.65 -1.28 -2.08; Si -1.85 -2.37 0.43; H 2.50 1.07 -1.74; Si -1.54 -1.47 -2.58; Si -1.82 -0.18 2.84; C -0.36 0.89 3.39; Si 0.90 -3.44 0.04; H 1.46 0.85 -3.16; C 0.26 -2.13 -2.88"}}}, "+3": {"mean_from_its_crystal_eV": {"r²SCAN": 6.62, "r²SCAN+rVV10": 6.42, "PBEsol": 6.34}, "mean_from_the_free_atom_eV": {"r²SCAN": 0.2, "r²SCAN+rVV10": -0.34, "PBEsol": -1.37, "HSE06": -0.14, "DD-PBE0": -0.16}, "r²SCAN_lowest_sites": {"cell 1": {"from_its_crystal_eV": 6.93, "charge_correction_in_that_eV": 2.74, "film's_bonds_changed": {"broken": {"Si–C": 1}}, "neighbours_Å": "C 1.97, H 2.03, N 2.32, N 2.36, N 2.37, N 2.54, Si 2.60", "guest's_Bader_charge_e": 1.84, "cell's_moment_μB": 0, "lowest_empty_level": {"over_the_film's_valence_edge_eV": -0.68, "share_on_the_guest": 0.58}, "atoms_within_3.6_Å_of_the_guest_xyz": "C -0.13 -1.27 -1.50; H -1.00 1.53 0.88; H 0.82 -1.73 -1.07; N -2.18 -0.72 0.35; N 1.03 1.35 -1.64; N 2.05 0.97 0.68; N 1.04 -1.39 1.86; Si -2.31 0.15 -1.20; H 1.18 -2.14 1.17; H 1.77 1.74 1.29; H -2.19 -1.73 0.21; Si 0.49 0.11 -2.75; H -0.78 0.13 2.76; H 0.47 2.16 -1.92; Si 2.49 -0.33 1.83; Si 2.50 1.93 -0.83; C -1.68 -0.37 3.15; Si -3.04 -0.34 1.87"}, "cell 2": {"from_its_crystal_eV": 6.62, "charge_correction_in_that_eV": 2.75, "film's_bonds_changed": {"broken": {"Si–C": 1}, "made": {"Si–N": 1}}, "neighbours_Å": "H 1.96, C 2.08, H 2.16, N 2.29, N 2.45, N 2.90", "guest's_Bader_charge_e": 1.64, "cell's_moment_μB": 2.0, "guest's_Hirshfeld_moment_μB": 1.53, "highest_filled_level": {"over_the_film's_valence_edge_eV": -1.66, "share_on_the_guest": 0.51}, "lowest_empty_level": {"over_the_film's_valence_edge_eV": -0.5, "share_on_the_guest": 0.56}}, "cell 3": {"from_its_crystal_eV": 6.91, "charge_correction_in_that_eV": 2.77, "film's_bonds_changed": "none", "neighbours_Å": "H 1.88, N 2.13, H 2.18, N 2.30, N 2.37, C 2.38, Si 2.69, Si 2.78", "guest's_Bader_charge_e": 1.77, "cell's_moment_μB": 2.0, "guest's_Hirshfeld_moment_μB": 1.45, "highest_filled_level": {"over_the_film's_valence_edge_eV": -1.55, "share_on_the_guest": 0.56}, "lowest_empty_level": {"over_the_film's_valence_edge_eV": -0.44, "share_on_the_guest": 0.55}, "atoms_within_3.6_Å_of_the_guest_xyz": "H 1.71 0.60 0.52; N -0.78 -1.93 0.44; H 1.72 -1.06 -0.81; N -1.73 0.21 1.50; N 0.17 2.31 -0.52; C -1.69 0.11 -1.68; H -0.03 -2.11 1.11; C 1.28 -1.52 -1.73; Si -1.39 1.96 -1.22; H -2.34 0.95 1.15; Si -0.55 -1.33 -2.38; Si -2.22 -1.43 1.34; Si 1.81 1.75 1.66; Si -0.77 0.72 2.89; N 0.27 -0.69 3.05; C 0.07 2.24 2.26; H 2.69 -1.68 0.78; Si -0.69 3.11 0.79; H 1.89 -1.07 -2.52; H 1.77 1.16 -2.61; N -2.25 2.48 0.19"}, "cell 4": {"from_its_crystal_eV": 6.01, "charge_correction_in_that_eV": 2.75, "film's_bonds_changed": "none", "neighbours_Å": "H 1.91, H 2.00, H 2.21, N 2.25, N 2.26, N 2.27, C 2.56", "guest's_Bader_charge_e": 1.74, "cell's_moment_μB": 2.0, "guest's_Hirshfeld_moment_μB": 1.47, "highest_filled_level": {"over_the_film's_valence_edge_eV": -1.97, "share_on_the_guest": 0.53}, "lowest_empty_level": {"over_the_film's_valence_edge_eV": -0.22, "share_on_the_guest": 0.48}, "atoms_within_3.6_Å_of_the_guest_xyz": "H 0.39 1.76 0.65; H -1.45 1.32 -0.40; H 0.66 1.16 -1.76; N -0.90 -1.33 1.58; N 1.37 -1.73 -0.47; N -1.84 -1.03 -0.85; C 1.87 -0.22 1.73; H 2.52 -0.18 0.86; Si 0.98 1.36 2.10; C 1.61 0.65 -2.08; H 2.24 -1.59 0.04; Si -2.76 0.43 -0.13; Si 0.76 -1.75 2.21; Si 1.70 -1.23 -2.13; Si -1.80 -2.36 0.38; H 2.43 1.14 -1.55; Si -1.75 -0.13 2.80; Si -1.49 -1.44 -2.65; C -0.27 0.94 3.31; Si 0.96 -3.41 0.00"}}}}, "doubts": ["Some of these results are doubtful; see the notes after them."], "notes_on_the_results": {"doubts": ["No lower charge than the stablest was tried.", "At charge +1, the cells' sites rank quite differently in PBEsol than in r²SCAN, so the mean there is probably too high, and its levels unsure.", "At charge +2 in cell 4, the film ends 0.07 eV lower in r²SCAN once the guest is taken out again, and that gain isn't counted.", "At charge +3 in cell 4, the film ends 0.07 eV lower in r²SCAN once the guest is taken out again, and that gain isn't counted."]}, "run_times": ["the guest's starting places, by geometry alone, 4 runs: 14 to 15 s each on 4 vCPUs (AMD EPYC).", "relaxations with a learned potential, and not DFT, 32 runs (141 atoms): 6 to 38 s each on one shared H100.", "relaxations at each charge, in r²SCAN at the searches' cutoff, in our DFT code (141 atoms): 233 s on one H200.", "single points in r²SCAN, then r²SCAN+rVV10, then PBEsol, with the search for lower states, in our DFT code, 20 runs (140 to 141 atoms): 51 to 416 s each on 8 vCPUs (AMD EPYC, AMD EPYC 9755).", "single points in HSE06, then DD-PBE0, with the search for lower states, in our DFT code, 4 runs (140 atoms): 12 to 20 s each on one H200.", "relaxations of the film with the guest taken out, in r²SCAN at the searches' cutoff, in our DFT code, 4 runs (140 atoms): 278 to 651 s each on 4 vCPUs (AMD EPYC 9755).", "single points in r²SCAN, with the search for lower states, in our DFT code, 4 runs (140 atoms): 88 to 333 s each on 8 vCPUs (AMD EPYC 9755).", "single points in HSE06, then DD-PBE0, with the search for lower states, in our DFT code, 4 runs (141 atoms): 502 to 1,102 s each on 16 vCPUs (AMD EPYC 9755, Intel Xeon 6975P-C, Intel Xeon Platinum 8259CL).", "relaxations at each charge, in r²SCAN at the searches' cutoff, in our DFT code, 3 runs (141 atoms): 221 to 239 s each on one H100.", "single points in HSE06, then DD-PBE0, with the search for lower states, in our DFT code, 12 runs (141 atoms): 23 to 41 s each on one H100.", "relaxations at each charge, in r²SCAN at the searches' cutoff, in our DFT code, 5 runs (141 atoms): 380 to 1,540 s each on 4 vCPUs (AMD EPYC 9755).", "the free atom in r²SCAN, in our DFT code (1 atoms): 62 s on 8 vCPUs (AMD EPYC).", "the free atom in r²SCAN+rVV10, in our DFT code (1 atoms): 88 s on 8 vCPUs (AMD EPYC).", "the free atom in PBEsol, in our DFT code (1 atoms): 135 s on 8 vCPUs (AMD EPYC).", "the free atom in HSE06, in our DFT code (1 atoms): 79 s on 8 vCPUs (AMD EPYC).", "the free atom in DD-PBE0, in our DFT code (1 atoms): 81 s on 8 vCPUs (AMD EPYC).", "the guest's own crystal, relaxed in r²SCAN, in our DFT code (1 atoms): 11 s on 8 vCPUs (AMD EPYC).", "the guest's own crystal, relaxed in r²SCAN+rVV10, in our DFT code (1 atoms): 13 s on 8 vCPUs (AMD EPYC).", "the guest's own crystal, relaxed in PBEsol, in our DFT code (1 atoms): 10 s on 8 vCPUs (AMD EPYC)."]}